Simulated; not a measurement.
{"series": "The Co adatom on Co2Si (space group Pnma)", "what_changes": "the face", "about": "These values are gathered from the members' own records, and the series may have further members that aren't given here. A pair of members is compared in the methods that have both. The methods disagree on it if two put it in opposite orders, each by more than any stated margin, and it's otherwise too close to tell if one is within that margin. Signs are counted likewise. A percentage is null where the mean size is within the margin. Agreement between methods doesn't show that they're right.", "quantities": [{"quantity": "its migration barrier in the easiest direction, in eV", "methods_and_checks": ["Plane-wave DFT, on the structures of each member's meta-GGA, which began from a learned potential's search. PBEsol and RPBE are single points. A migration barrier is the highest saddle of the lowest route found on which the defect advances without end, over the lowest form that has the same atoms, which needn't lie on that route. The faces are bare and relaxed, and are ideal cuts unless a note says otherwise. A plane's energy here is the mean of an ideal cut's two sides, so a single face of another plane can be lower. This method missed its lab check. The main method differed from 11 measured barriers of a metal's own adatom, on faces of Al, Cu, Ir, Rh and W, by 22% on average (9 too high), and gave no value for 1 more. Our limit for passing is 20%. Vacancies, formation energies and compounds' faces are unchecked."], "members": [{"member": "(001)"}, {"member": "(010)"}, {"member": "(011)"}, {"member": "(100)"}, {"member": "(101)"}]}, {"quantity": "its activation energy in the easiest direction, with its effective formation from the bulk at the exact composition, in eV", "methods_and_checks": ["Plane-wave DFT, on the structures of each member's meta-GGA, which began from a learned potential's search. PBEsol and RPBE are single points. A migration barrier is the highest saddle of the lowest route found on which the defect advances without end, over the lowest form that has the same atoms, which needn't lie on that route. The faces are bare and relaxed, and are ideal cuts unless a note says otherwise. A plane's energy here is the mean of an ideal cut's two sides, so a single face of another plane can be lower. This method missed its lab check. The main method differed from 11 measured barriers of a metal's own adatom, on faces of Al, Cu, Ir, Rh and W, by 22% on average (9 too high), and gave no value for 1 more. Our limit for passing is 20%. Vacancies, formation energies and compounds' faces are unchecked."], "members": [{"member": "(001)"}, {"member": "(010)"}, {"member": "(011)"}, {"member": "(100)"}, {"member": "(101)"}]}]}